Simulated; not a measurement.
{"formula": "Fr2NaHgF6", "space_group": "Fm-3m", "property": "relaxed structure and formation energy", "method": {"name": "r²SCAN", "program": "dft", "known_error": "On oxides and halides in our tests, it missed measured formation enthalpies by 0.07 eV per atom and volumes by 1% on average."}, "notes": ["A learned potential took the relaxation's first steps, and DFT finished it. No distortion of lower symmetry was looked for, except any that an order of spins or orbitals brings, so the crystal may be unstable against one.", "The values with spin–orbit coupling rest on a further run, with no atom moved and the spins started along c. All the others leave it out.", "The hull is built from a list of measured and predicted phases of these elements, in the same method. Most of those were relaxed by a learned potential and then loosely by DFT, which in a few left the potential's cell as it was.", "The states at the Fermi level are averaged over about 0.1 eV.", "Our list of phases has no other structure of this formula, so none was compared.", "Nearly all the compounds of Fr from which the hull is built are copies of like elements' compounds, so a missing competing phase is likelier than usual.", "Francium has no stable isotope, so this crystal is radioactive.", "Without a U, r²SCAN can turn an insulating oxide or halide with moments into a metal.", "r²SCAN can give a metal moments that are too large, or that the real one lacks, and can choose the wrong order."], "caution": "Some of these results are doubtful; see the notes after them.", "values": {"formation_energy_eV_per_atom": -2.32, "energy_above_hull_meV_per_atom": 0, "band_gap_eV": 0.0, "states_at_fermi_level_per_eV_per_atom": 0.66, "unenhanced_sommerfeld_coefficient_mJ_per_K2_per_mol_of_atoms": 1.56, "density_g_per_cm3": 6.95, "volume_Å3_per_atom": 18.73, "magnetic_order": "ferromagnetic", "kind_of_order_is_decided_in_this_method": true, "net_moment_μB_per_formula_unit": 1.0, "formation_energy_with_spin_orbit_eV_per_atom": -2.324, "band_gap_with_spin_orbit_eV": 0.0, "states_at_fermi_level_with_spin_orbit_per_eV_per_atom": 0.68, "dimensions_of_bonding": 3, "is_polar": false, "nearest_neighbours_Å": {"Hg–F": 2.2, "Na–F": 2.34, "Fr–F": 3.21}, "neighbours": {"Fr": "12 F at 3.21 Å [FrF₁₂ cuboctahedron]", "Na": "6 F at 2.34 Å [NaF₆ octahedron]", "Hg": "6 F at 2.20 Å [HgF₆ octahedron]", "F": "1 Hg at 2.20 Å, 1 Na at 2.34 Å and 4 Fr at 3.21 Å"}, "shortest_distances_of_other_pairs_Å": {"Fr–Na": 3.93, "Fr–Hg": 3.93}, "lowest_mixture_of_other_formulas": [{"formula": "Fr2HgF5", "space_group": "P4/mmm", "share_of_atoms": 0.8, "formation_energy_eV_per_atom": -2.159, "structure_is_by_analogy": true}, {"formula": "NaF", "space_group": "Fm-3m", "share_of_atoms": 0.2, "formation_energy_eV_per_atom": -2.951, "structure_is_from": "the Materials Project"}], "energy_above_that_mixture_meV_per_atom": -3}, "structure": {"cell": {"a": 9.083}, "sites": [["Fr", "8c", 0.25, 0.25, 0.25], ["Na", "4a", 0, 0, 0], ["Hg", "4b", 0.5, 0.5, 0.5], ["F", "24e", 0.2578, 0, 0]], "relaxed_in": "r²SCAN", "before_relaxation": {"source": "a guess, made by putting other elements into another crystal's structure, with its cell estimated from like compounds, by learned potentials and a fit to DFT's volumes", "space_group": "Fm-3m", "cell": {"a": 9.107}, "sites": [["Fr", "8c", 0.25, 0.25, 0.25], ["Na", "4a", 0, 0, 0], ["Hg", "4b", 0.5, 0.5, 0.5], ["F", "24e", 0.2558, 0, 0]]}}, "notes_on_the_results": {"notes": ["Through its 6 F, Na shares corners with 6 Hg. Through its 6 F, Hg shares corners with 6 Na. That count leaves out Fr.", "The formation energy is relative to bcc Fr (a calculated form, as the solid has never been made), bcc Na, solid Hg and F₂ molecules.", "The relaxed crystal is itself among the listed phases, one built by analogy with a form of Cs₂NaHgF₆.", "The Hg ions lie on a symmetry axis and, by a rough count from the net moment, may have their d level partly filled. Uniform strains that split it led to no clearly lower state, but no run started from a Jahn–Teller distortion that alternates from ion to ion. So r²SCAN could have missed a gap that needs such a distortion, or an order of the orbitals or charges."]}, "run_times": {"relaxation_and_ground_state": ["The learned potential PET-MAD, first guess at the structure, which DFT may not use (10 atoms): 10 s on 4 vCPUs (AMD EPYC).", "r²SCAN single point, 13 runs: from 3 s (10 atoms, 5×5×5 k-mesh, light settings) to 67 s (10 atoms, 8×8×8 k-mesh, spin-polarised) on 4 vCPUs, summing to 3.0 min.", "r²SCAN single point, 3 runs (spin-polarised): from 17 s (20 atoms, 256 k-points) to 49 s (40 atoms, 128 k-points) on 16 vCPUs, summing to 1.8 min.", "r²SCAN relaxation (10 atoms, 6×6×6 k-mesh, spin-polarised, 4 steps): 24 s on 16 vCPUs (Intel Xeon).", "r²SCAN single point with band energies (10 atoms, 8×8×8 k-mesh, bands at 51 k-points, spin-polarised): 9 s on 16 vCPUs (AMD EPYC).", "r²SCAN single point with band energies (10 atoms, 8×8×8 k-mesh, bands at 5 k-points, spin-polarised): 37 s on 4 vCPUs (AMD EPYC).", "r²SCAN single point with density of states (10 atoms, 5×5×5 k-mesh, 10×10×10 k-mesh for the density of states, spin-polarised): 29 s on 4 vCPUs (Intel Xeon).", "r²SCAN+SOC single point with density of states (10 atoms, 5×5×5 k-mesh, 10×10×10 k-mesh for the density of states): 63 s on 16 vCPUs (AMD EPYC).", "Together these used 71 vCPU-minutes."]}}